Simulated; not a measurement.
{"formula": "Sb(SO4)2", "space_group": "P-3m1", "property": "optical response and colour of a metal", "method": {"name": "r²SCAN+rVV10", "program": "dft", "known_error": "In our tests on 21 metals, its reflectance near 633 nm missed the measured one by 4 percentage points in the median, but by 19 to 28 in copper, TiN and AuAl₂, and in an earlier test by 38 in VN."}, "notes": ["The spectrum is that of independent particles, without local fields or spin–orbit coupling. The free electrons' damping isn't calculated, but taken as 0.1 eV. The transitions between bands are smeared by 0.1 eV, and their lifetimes, which would smooth peaks and dips, are left out.", "A reflectance is a flat surface's at normal incidence, and the colour is that of its mirror reflection in daylight. They and ε are means over polarisations. The film is free-standing and has that mean ε, and the sunlight is AM1.5G. The sphere is far smaller than the wavelength, and a value for a range is a mean over photon energy. The dip is the lowest clear local minimum from 390 to 750 nm, and its place is only rough.", "Local fields would change ε most for light polarised perpendicular to its layers.", "The lowest plasmon is taken as the first energy at which ε₁ rises through zero with an ε₂ under 2, or under 5 if that zero is sharp. The strongest peak of energy loss can lie far higher."], "caution": "Some of these results are doubtful; see the notes after them.", "values": {"unscreened_plasma_energy_of_free_electrons_eV": 1.89, "least_unscreened_plasma_energy_over_polarisations_eV": 0.35, "polarisation_of_plasmon_and_onset": "across c", "lowest_plasmon_eV": 1.22, "interband_onset_eV": 2.14, "width_of_clear_window_above_plasmon_eV": 0.92, "reflectance_percent": {"450 nm": 4, "550 nm": 19, "633 nm": 13, "650 nm": 12}, "permittivity_at_633_nm": {"ε1": 4.9, "ε2": 0.66}, "dip_in_reflectance": {"wavelength_nm": 470, "reflectance_percent": 3}, "interband_ε2": {"0.5 eV": 0.0, "0.75 eV": 0.0, "1 eV": 0.0, "1.25 eV": 0.0, "1.5 eV": 0.0, "2 eV": 1.0, "3 eV": 0.2, "5 eV": 2.7}, "colour_CIELAB": {"L*": 49, "a*": -22, "b*": 31, "C*": 38}, "sunlight_absorbed_by_an_opaque_piece_percent": 79, "daylight_through_a_10_nm_film_percent": 73, "width_of_hyperbolic_range_eV": 0.86, "absorption_of_a_small_sphere_in_water_um2_per_um3": {"400 to 700 nm": 7.2, "700 to 1350 nm": 4.0}, "mean_interband_ε2_from_800_to_2500_nm": 0.0}, "structure": {"cell": {"a": 5.312, "c": 5.919}, "sites": [["Sb", "1a", 0, 0, 0], ["S", "2d", "1/3", "2/3", 0.3021], ["O", "2d", "1/3", "2/3", 0.5424], ["O", "6i", 0.1814, 0.8186, 0.21]], "relaxed_in": "r²SCAN+rVV10", "starting_structure": "a calculated one from the Alexandria database"}, "ground_state": {"method": "r²SCAN+rVV10", "program": "dft", "energy_above_hull_meV_per_atom": 101, "magnetic_order": "none"}, "notes_on_the_results": {"notes": ["The free electrons' plasma energy is 1.89 eV (2.3 across c and 0.4 along c). The plasmon is given for light polarised across c, where the crystal conducts best. With the transitions between bands, the lowest plasmon lies at 1.22 eV, where that polarisation's ε₁ rises through zero and ε₂, with the free electrons' part, is 0.29. By axis, the lowest plasmons are: 1.22 eV across c and 2.59 eV (a zero at 0.14 eV is too damped) along c.", "Up to 8 eV, the mean ε₂ of the transitions between bands has 6 peaks, of which the lowest in energy and the most prominent are 4.6 at 2.3 eV, 2.9 at 4.9 eV, 2.1 at 5.5 eV and 2.6 at 6.1 eV. For light polarised across c, the ε₂ of the transitions between bands first reaches 1 at 2.14 eV. It stays under 1 from the plasmon up to 2.14 eV, which is a clear window of 0.92 eV.", "At 633 nm, by axis, ε is 2.9 + 0.27i across c and 8.9 + 1.4i along c. Depending on the polarisation, it reflects 7% across c and 25% along c, a contrast of 18 points.", "Between 0.5 and 5 eV, a small sphere of it in water absorbs with its most prominent peak at 0.87 eV, where its cross-section for each volume is 77 μm² per μm³ and ε is −3.5 + 0.80i for the polarisation that absorbs most. The sphere's plasmon needs ε₁ near −3.5 and a small ε₂.", "From 0.3 eV, the lowest energy that is looked at, to 1.16 eV the crystal is hyperbolic: ε₁ is negative for one polarisation and positive for another, and in both larger in size than ε₂. The loss matters least at 0.71 eV, where ε is −6.9 + 1.5i across c and 4.3 + 0.03i along c. Its upper end is set by the negative ε₁, and just beyond it ε is −0.33 + 0.33i across c.", "Along the direction that has next to no free electrons, ε₁ is negative near 2.5 eV, just above a strong transition between bands. Local fields would move that resonance up, and its lifetime, which the smearing here gives no far tail, would weaken it. So a contrast, a colour or a hyperbolic range that rests on it is unreliable.", "The remaining notes are on the crystal's structure and ground state.", "Another structure of this formula, one from the Materials Project in space group Pbca, whose strongest bonds, judged by their lengths, form a three-dimensional network, lies 64 meV per atom below the crystal.", "The ground state's Fermi level lies about 1.2 eV above a gap of about 0.6 eV, with 1 electron between them for every 11 atoms, and about 0.4 eV below a gap of about 3.3 eV, with 1 hole between them for every 11 atoms.", "By the formula's charges, its Sb has a partly filled s shell, so in the real crystal those ions may split into two valences and open a gap. In our tests BaBiO₃, SrBiO₃ and BiO₂ were metals with one Bi site, but had gaps in lower forms with two."]}, "run_times": {"this_property": ["r²SCAN+rVV10 single point with independent-particle optics (11 atoms, 486 k-points, 84 bands, k·p interpolation between the k-points): 35 s on 4 vCPUs (AMD EPYC)."]}}